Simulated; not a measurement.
{"formula": "Ca5YbO6", "space_group": "C2/m", "property": "optical response and colour of a metal", "method": {"name": "r²SCAN", "program": "dft", "known_error": "In our tests on 21 metals, its reflectance near 633 nm missed the measured one by 4 percentage points in the median, but by 19 to 28 in copper, TiN and AuAl₂, and in an earlier test by 38 in VN."}, "notes": ["The spectrum is that of independent particles, without local fields or spin–orbit coupling. The free electrons' damping isn't calculated, but taken as 0.1 eV. The transitions between bands are smeared by 0.1 eV, and their lifetimes, which would smooth peaks and dips, are left out.", "A reflectance is a flat surface's at normal incidence, and the colour is that of its mirror reflection in daylight. They and ε are means over polarisations. The film is free-standing and has that mean ε, and the sunlight is AM1.5G. The sphere is far smaller than the wavelength, and a value for a range is a mean over photon energy.", "Correlation, which makes the electrons of a narrow f band heavier, is left out, so the real plasma energies are probably lower. r²SCAN misplaces the f levels of Yb, so the transitions from or to them are unreliable.", "The remaining notes are on the crystal's structure and ground state.", "r²SCAN binds trivalent Yb too weakly, by about 0.6 eV for each Yb atom beyond its usual error, and divalent YbCl₂ by 0.4, in our tests against measurement."], "caution": "Some of these results are doubtful; see the notes after them.", "values": {"unscreened_plasma_energy_of_free_electrons_eV": null, "polarisation_of_plasmon_and_onset": "none, as they are those of the mean ε", "lowest_plasmon_eV": null, "interband_onset_eV": null, "reflectance_percent": {"450 nm": 9, "550 nm": 9, "633 nm": 9, "650 nm": 9}, "permittivity_at_633_nm": {"ε1": 3.2, "ε2": 0.96}, "interband_ε2": {"0.5 eV": 4.8, "0.75 eV": 3.0, "1 eV": 2.1, "1.25 eV": 1.6, "1.5 eV": 1.3, "2 eV": 0.93, "3 eV": 0.56, "5 eV": 1.2}, "colour_CIELAB": {"L*": 37, "a*": -1, "b*": 0, "C*": 1}, "sunlight_absorbed_by_an_opaque_piece_percent": 89, "daylight_through_a_10_nm_film_percent": 90, "width_of_hyperbolic_range_eV": 0.0, "absorption_of_a_small_sphere_in_water_um2_per_um3": {"400 to 700 nm": 4.3, "700 to 1350 nm": 4.9}, "mean_interband_ε2_from_800_to_2500_nm": 2.4}, "structure": {"cell": {"a": 5.873, "b": 10.171, "c": 5.872, "beta": 109.48}, "sites": [["Ca", "2a", 0, 0, 0], ["Ca", "4g", 0, 0.3332, 0], ["Ca", "4h", 0, 0.1666, 0.5], ["Yb", "2d", 0, 0.5, 0.5], ["O", "4i", 0.2521, 0, 0.7483], ["O", "8j", 0.2483, 0.3346, 0.749]], "relaxed_in": "r²SCAN", "starting_structure": "a calculated one from the Open Quantum Materials Database"}, "ground_state": {"method": "r²SCAN", "program": "dft", "energy_above_hull_meV_per_atom": 6, "magnetic_order": "none"}, "notes_on_the_results": {"notes": ["In this method it is a semimetal, whose few free carriers depend on how the Fermi level is smeared. Their plasma energy comes out about 0.6 eV, which is too rough to count as a value, and the plasmon gets none either.", "The mean ε₂ of the transitions between bands is already over 1 at 0.3 eV, the lowest energy that is looked at, so no onset is given. But it falls under 1 higher up. Counting only energies below 5 eV, it stays there longest from 1.91 eV, and that stretch ends at 4.84 eV.", "Between 0.5 and 5 eV, a small sphere of it in water absorbs with its most prominent peak at 0.74 eV, where its cross-section for each volume is 5.4 μm² per μm³ and ε is 2.4 + 3.2i. By 5 eV that cross-section has risen further, to 8.8. The sphere's plasmon needs ε₁ near −3.5 and a small ε₂.", "The remaining notes are on the crystal's structure and ground state.", "r²SCAN puts ytterbium's filled 4f states too high, which often closes a gap. In that functional the crystal's electrons nearly fill whole bands, so the real one may well be a semiconductor.", "Spin–orbit coupling takes the ground state's density of states at the Fermi level from 0.23 to 0.00 per eV per atom."]}, "run_times": {"this_property": ["r²SCAN single point with independent-particle optics (12 atoms, 448 k-points, 138 bands, k·p interpolation between the k-points): 73 s on 16 vCPUs (Intel Xeon)."]}}